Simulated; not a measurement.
{"formula": "VO2", "space_group": "C2/m", "property": "magnetic moments under pressure", "method": {"name": "r²SCAN+U (U = 1 eV on V), from cells of slightly less and more volume with the shape and atoms relaxed, at 0 K", "program": "dft", "known_error": "In our tests of r²SCAN on three strongly magnetic metals, the net moment's fall with pressure was within 12% of the measured one in two of them, but three times too small in YFe₂, and in 29 crystals whose d ln m/d ln V was 1 or more, another meta-GGA found no magnetic order in half, and typically differed by a factor of two in the rest."}, "notes": ["The remaining notes are on the crystal's structure and ground state.", "A real form can lie above another if it is made at high pressure or temperature. DFT can also misrank two forms, as r²SCAN puts rutile above anatase, and hcp Co above bcc.", "r²SCAN+U can choose the wrong magnetic order, or give one to a crystal that really has none.", "A U can give moments to a compound with one d electron that really has none, as it does the metal SrVO₃, and VO₂, whose ions really pair."], "caution": "The crystal's structure or ground state is in some doubt; see the notes after the results.", "values": {"log_moment_slope_with_log_volume": 0.38, "hydrostatic_bulk_modulus_GPa": 174}, "measured": ["Measured on VO2 (C2/m): bulk modulus 129.1 GPa (nanostructure, X-ray diffraction in a diamond anvil cell)."], "structure": {"cell": {"a": 12.033, "b": 3.653, "c": 6.479, "beta": 106.49}, "sites": [["V", "4i", 0.1015, 0, 0.1849], ["V", "4i", 0.1923, 0, 0.767], ["O", "4i", 0.0607, 0, 0.8727], ["O", "4i", 0.1335, 0, 0.5068], ["O", "4i", 0.2695, 0, 0.1585], ["O", "4i", 0.3621, 0, 0.7889]], "relaxed_in": "r²SCAN+U (U = 1 eV on V)", "starting_structure": "a measured one from the Crystallography Open Database"}, "ground_state": {"method": "r²SCAN+U", "program": "dft", "energy_above_hull_meV_per_atom": 8, "magnetic_order": "ferromagnetic"}, "notes_on_the_results": {"notes": ["With 2% less and more volume (steps of 0.02 in ln V), and the shape and atoms relaxed, in the same magnetic order, the pressure changes by +3.70 and −3.26 GPa, which is a bulk modulus of 174 GPa. Each 1% of volume changes a by 0.28%, b by 0.21% and c by 0.45%, and the angles too.", "The integral of the spin density's size, which is 0.44 μB per atom, changes by −0.76% when squeezed and by +0.76% when stretched, so d ln m/d ln V is 0.38. The net moment doesn't change.", "The remaining notes are on the crystal's structure and ground state.", "The crystal lies 8 meV per atom above another structure of this formula, one from our own calculations in space group P2_1/c.", "The crystal comes out as a metal with its U, which suits insulators: a U favours moments, and an order of charges or orbitals that would open a gap can be missed."]}, "run_times": {"this_property": ["r²SCAN+U relaxation in a fixed cell, 9 runs (12 atoms, 756 k-points, spin-polarised): from 1.7 min (5 steps) to 7.2 min (7 steps) on 16 vCPUs, summing to 30 min."]}}